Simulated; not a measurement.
{"formula": "SrHgSn", "space_group": "P6_3mc", "property": "surface energy and work function", "of": {"face": "(1 0 -1 0)", "terminations": ["2 Sr, with HgSn at 1.42 Å beneath it as cut", "HgSn, with HgSn at 1.42 Å beneath it as cut"]}, "method": {"name": "r²SCAN on a slab", "program": "dft", "known_error": "In our r²SCAN tests, work functions were 0.2 eV too low on average and up to 0.7 (37 faces of 16 crystals), and five elements' mean surface energies within 21% of measurement; compounds' are untested."}, "notes": ["The surface stress is rough: in our test on one face of a metal, it went from 0.8 to 1.9 N/m with the mesh and the thickness.", "The cut breaks 14.6 Sr–Hg (3.32 to 3.77 Å), 14.6 Sr–Sn (3.38 to 3.70 Å) and 4.9 Hg–Sn (2.92 Å) bonds per nm², for the two new faces together.", "The slab's two sides differ, so its energy and stress are their means, and any pair of numbers is in the order of the terminations.", "The slab is bare and stoichiometric. A learned potential (PET-OMat) chose its cut and starting positions, from which r²SCAN relaxed it, with its middle held. A reconstruction may have been missed, and no other thickness was tried.", "The values leave out spin–orbit coupling."], "caution": "The crystal's structure or ground state is in some doubt; see the notes after the results.", "structure": {"cell": {"a": 4.932, "c": 8.345}, "sites": [["Sr", "2a", 0, 0, 0], ["Hg", "2b", "1/3", "2/3", 0.2046], ["Sn", "2b", "1/3", "2/3", 0.7825]], "relaxed_in": "r²SCAN", "starting_structure": "a calculated one from the Materials Project", "slab": {"atoms": 24, "thickness_A": 17.1, "surface_cell": {"a": 4.93, "b": 8.34, "gamma": 90.0}}}, "values": {"mean_surface_energy_J_per_m2": 0.86, "work_function_eV": [2.19, 4.64], "mean_tensile_surface_stress_averaged_over_directions_N_per_m": 0.2, "outer_atoms_move_out_from_slab_middle_A": [{"Sr": {"least": -0.44, "greatest": -0.22}}, {"Hg": -0.26, "Sn": 0.19}]}, "ground_state": {"method": "r²SCAN", "program": "dft", "energy_above_hull_meV_per_atom": 0, "magnetic_order": "none"}, "notes_on_the_results": {"notes": ["Another cut of this face gives 0.84 J/m².", "The remaining notes are on the crystal's structure and ground state.", "Learned potentials relaxed some other structures of this formula and put them higher, and DFT didn't calculate them, so one may still be lower."]}, "run_times": {"this_property": ["The learned potential PET-OMat, first guess at the structure, which DFT may not use (6 atoms): 10 s on 4 vCPUs (AMD EPYC).", "The learned potential PET-OMat, screening and relaxations of candidate slabs, 3 runs (at most 112 atoms): from 29 s (1 face) to 5.0 min (12 faces) on 16 vCPUs (AMD EPYC), summing to 6.4 min.", "r²SCAN relaxation in a fixed cell, 6 runs (cell with vacuum): from 17 s (12 atoms, 64 k-points, 6 steps) to 6.8 min (60 atoms, 16 k-points, 9 steps) on 16 vCPUs (AMD EPYC), summing to 13 min.", "r²SCAN single point, 7 runs: from 22 s (12 atoms, 616 k-points) to 4.2 min (60 atoms, 30 k-points, cell with vacuum) on 16 vCPUs (AMD EPYC), summing to 10 min.", "r²SCAN single point, 4 runs: from 21 s (6 atoms, 968 k-points) to 1.7 min (6 atoms, 1,210 k-points) on 4 vCPUs (AMD EPYC), summing to 4.0 min.", "Together these used 8.0 vCPU-hours.", "These runs were for 6 cuts of its faces together."]}}